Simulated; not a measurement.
{"formula": "Sc2OSe2", "space_group": "Ibam", "property": "electric field gradients and quadrupole couplings", "method": {"name": "r²SCAN", "program": "dft", "known_error": "In our tests on 74 crystals, 83 quadrupole couplings of various elements lay typically 10% from the measured ones, and within 25% four times in five, though small ones can be far off."}, "notes": ["The gradients are for atoms at rest. Vzz is the tensor's principal value of largest size. A coupling is the size of eQVzz/h, for the isotope's tabulated quadrupole moment Q (Stone, IAEA, INDC(NDS)-0833, 2021)."], "caution": "The crystal's structure or ground state is in some doubt; see the notes after the results.", "structure": {"cell": {"a": 6.637, "b": 10.101, "c": 5.421}, "sites": [["Sc", "8j", 0.2045, 0.0918, 0], ["O", "4a", 0, 0, 0.25], ["Se", "8j", 0.1311, 0.3522, 0]], "relaxed_in": "r²SCAN", "starting_structure": "a calculated one from the Alexandria database"}, "values": {"sites": {"Sc": {"Vzz_1e21_V_per_m2": -2.71, "asymmetry": 0.67, "Vzz_axis": "at 42° to its shortest bond (to O)", "isotope": "45Sc", "quadrupole_coupling_size_MHz": 14.4, "highest_NQR_line_MHz": 2.95}, "O": {"Vzz_1e21_V_per_m2": 0.91, "asymmetry": 0.65, "isotope": "17O", "quadrupole_coupling_size_MHz": 0.561, "highest_NQR_line_MHz": 0.157}, "Se": {"Vzz_1e21_V_per_m2": -3.26, "asymmetry": 0.77}}}, "ground_state": {"method": "r²SCAN", "program": "dft", "energy_above_hull_meV_per_atom": 118, "magnetic_order": "none"}, "notes_on_the_results": {"notes": ["The remaining notes are on the crystal's structure and ground state.", "Another structure of this formula, one from Alexandria in space group C2/m, lies 73 meV per atom below the crystal.", "In r²SCAN, a gap as narrow as this crystal's is often half the real one, or less."]}, "run_times": {"this_property": ["r²SCAN single point with electric field gradients (10 atoms, 240 k-points): 16 s on 4 vCPUs (Intel Xeon)."]}}